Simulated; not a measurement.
{"formula": "C21H21ClSn", "space_group": "R3", "property": "effective masses", "method": {"name": "r²SCAN+rVV10 without spin–orbit coupling or phonons, as the bare bands' conductivity masses, averaged over each edge's carriers at 300 K", "program": "The DFT code and BoltzTraP2 26.3.1"}, "notes": ["A carrier's mass is the harmonic mean over directions.", "The distance to the next band is the least at one k-point, among the states within 0.1 eV of the edge.", "Spin–orbit coupling on its heavy atoms can change the masses markedly.", "Spin–orbit coupling splits a degenerate valence top, and can make the holes' density-of-states mass lighter.", "Coordinates of k are in the reciprocal axes of the conventional cell.", "The remaining notes are on the crystal's structure and ground state.", "In a crystal of molecules, the gap in r²SCAN+rVV10 was typically 35 to 45% narrower than by G₀W₀ in our tests."], "caution": "Some of these results are doubtful; see the notes after them.", "structure": {"cell": {"a": 16.713, "c": 5.742}, "sites": [["Sn", "3a", 0, 0, -0.0163], ["C", "9b", 0.0079, 0.516, 0.9001], ["C", "9b", 0.0136, 0.4539, 0.5268], ["C", "9b", 0.058, 0.8576, 0.9673], ["C", "9b", 0.0689, 0.8239, 0.1808], ["C", "9b", 0.0941, 0.5355, 0.4745], ["C", "9b", 0.1385, 0.1115, 0.9142], ["C", "9b", 0.14, 0.3632, 0.0742], ["H", "9b", 0.0125, 0.7962, 0.3057], ["H", "9b", 0.0824, 0.2054, 0.6408], ["H", "9b", 0.0796, 0.3485, 0.7346], ["H", "9b", 0.1503, 0.1044, 0.7304], ["H", "9b", 0.1388, 0.426, 0.115], ["H", "9b", 0.1574, 0.7989, 0.4003], ["H", "9b", 0.1852, 0.0994, 0.0219], ["Cl", "3a", 0, 0, 0.4071]], "relaxed_in": "r²SCAN+rVV10", "starting_structure": "a measured one from the Crystallography Open Database"}, "values": {"electron_mass_mₑ": 4.2, "electron_masses_by_direction_mₑ": {"in the ab plane": 5.6, "along c": 2.8}, "electron_density_of_states_mass_mₑ": 6.6, "effective_density_of_conduction_states_at_300_K_per_cm3": 4.3e+20, "conduction_bottom_at": "near k = (1, 0, 0.22)", "distance_to_the_next_conduction_band_eV": 0.24, "hole_mass_mₑ": 5.2, "hole_masses_by_direction_mₑ": {"in the ab plane": 3.8, "along c": 20}, "hole_density_of_states_mass_mₑ": 7.8, "effective_density_of_valence_states_at_300_K_per_cm3": 5.4e+20, "valence_top_at": "Γ", "distance_to_the_next_valence_band_eV": 0.0}, "ground_state": {"method": "r²SCAN+rVV10", "program": "dft", "energy_above_hull_meV_per_atom": 148, "magnetic_order": "none"}, "notes_on_the_results": {"notes": ["Two bands meet at the valence top, to within 5 meV.", "HSE06 puts the conduction bottom near k = (0.06, −0.01, 0.33), so the electrons' masses may differ from these.", "The remaining notes are on the crystal's structure and ground state.", "Its volume ends 6% smaller than in the measured structure from which it began. The calculation leaves out thermal and zero-point expansion."], "on_the_method": {"known_error": "We have no test on crystals of molecules or on bands as narrow as its electrons' and holes', whose masses depend strongly on the functional, and whose real carriers often hop as small polarons."}}, "run_times": {"this_property": ["r²SCAN+rVV10 single point with band energies, 6 runs (44 atoms, 28 k-points): from 10 s (bands at 22 k-points) to 1.9 min (bands at 320 k-points) on 16 vCPUs, summing to 4.3 min.", "BoltzTraP2, band interpolation and Boltzmann transport (44 atoms, 6 bands, 421 irreducible k-points): 3 s on 4 vCPUs (AMD EPYC).", "Together these used 69 vCPU-minutes."]}}